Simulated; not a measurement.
{"material": "amorphous Ta₅₄Si₁₀Te₃₆ oxide", "nominal_atomic_percent": {"O": 69.42, "Si": 3.06, "Ta": 16.51, "Te": 11.01}, "how_its_cells_were_made": "The learned potential PET-MAD-S 1.6 cooled 6 melts of about 99 atoms (starting temperature 4100 to 4500 K) at 90 to 98 K/ps, with its pressure corrected to DFT's, to 45% of their starting temperature, and then to 300 K in a few ps. VASP, in r²SCAN+rVV10 without spin, then relaxed each glass's atoms and volume at 0 K. Springs kept the hot anions from pairing. So fast a quench leaves more disorder than a real glass has, and the composition may really crystallise or unmix.", "cell": "Number 1 of 6. One cell's values scatter about the glass's.", "atoms_in_the_cell": {"O": 68, "Si": 3, "Ta": 16, "Te": 11}, "structure": {"method": "A learned potential's quench, last relaxed in r²SCAN+rVV10 by our DFT code.", "cubic_cell_side_angstrom": 11.467, "positions_angstrom": {"O": [[6.24, 11.22, 10.79], [11.27, 5.94, 5.39], [10.93, 2.15, 10.54], [6.44, 6.02, 9.37], [3.39, 8.25, 2.94], [9.2, 8.15, 2.12], [2.2, 4.25, 6.16], [7.07, 8.4, 10.19], [8.15, 9.49, 7.79], [9.62, 4.66, 9.01], [0.07, 6.9, 1.05], [4.54, 3.49, 2.51], [8.91, 1.78, 1.2], [2.14, 0.05, 7.62], [4.94, 4.52, 7.16], [10.2, 11.02, 6.21], [7.13, 7.57, 3.86], [7.3, 3.8, 2.16], [7.45, 6.59, 6.87], [8.77, 0.75, 10.13], [3.73, 3.05, 0.26], [1.96, 6.66, 10.69], [4.61, 6.49, 4.8], [6.72, 9.33, 5.73], [4.6, 7.45, 10.79], [3.89, 10.01, 0.89], [9.41, 5.36, 2.84], [9.12, 4.3, 6.39], [10.59, 3.99, 0.97], [3.83, 5.08, 9.55], [5.47, 8.48, 7.9], [9.68, 2.26, 8.12], [4.53, 2.68, 9.06], [3.66, 2.02, 6.59], [6.94, 5.04, 4.72], [2.08, 2.25, 9.03], [8.52, 9.95, 4.03], [11.17, 8.33, 10.22], [9.9, 8.34, 5.94], [1.23, 2.36, 1.11], [5.12, 11.42, 5.22], [1.19, 4.13, 10.73], [6.54, 7.96, 1.36], [7.75, 0.32, 6.03], [2.08, 7.13, 6.32], [0.54, 9.17, 7.45], [9.09, 7.26, 8.85], [11.04, 0.18, 8.77], [6.07, 2.54, 5.63], [6.33, 1.62, 1.06], [3.74, 9.0, 5.55], [2.06, 5.8, 3.88], [7.37, 3.54, 8.13], [4.83, 11.15, 7.89], [2.51, 8.97, 9.94], [0.06, 6.49, 8.04], [5.87, 10.11, 2.79], [9.64, 2.66, 3.79], [8.4, 6.28, 0.14], [1.13, 11.09, 5.27], [2.2, 2.99, 3.72], [3.59, 0.35, 10.19], [1.61, 10.38, 2.54], [6.32, 3.53, 10.63], [5.69, 5.4, 0.74], [8.14, 10.51, 1.26], [0.96, 8.44, 4.55], [3.62, 0.83, 2.28]], "Si": [[10.1, 1.34, 9.4], [0.2, 3.13, 0.11], [8.96, 3.69, 7.9]], "Ta": [[5.83, 4.24, 8.92], [7.29, 7.93, 8.39], [0.4, 10.95, 7.2], [5.12, 9.82, 6.48], [2.92, 2.47, 2.09], [8.66, 9.95, 5.97], [9.74, 6.55, 1.45], [3.56, 1.1, 8.29], [6.46, 6.89, 11.31], [7.52, 9.23, 2.58], [2.89, 3.54, 10.1], [5.8, 3.45, 1.03], [0.19, 7.48, 6.4], [2.91, 7.42, 4.6], [9.18, 3.37, 2.26], [7.74, 0.57, 0.26]], "Te": [[4.61, 10.3, 10.56], [3.81, 10.25, 2.79], [6.61, 1.0, 4.73], [5.97, 6.15, 3.5], [0.34, 10.13, 3.86], [10.46, 6.32, 9.6], [1.13, 8.29, 11.41], [1.03, 4.41, 4.71], [8.52, 5.9, 5.52], [4.25, 3.57, 5.72], [3.32, 7.25, 9.43]]}}, "density": {"method": "The volume that VASP's r²SCAN+rVV10 gave after the learned potential's quench.", "known_error": "It was 4% from the measured density (root mean square) in 45 oxide glasses and dense films.", "g_per_cm3": 6.02}, "thermal_conductivity": {"method": "Calculated by the harmonic theory of Allen and Feldman, in r²SCAN+rVV10 without spin, by our plane-wave PAW DFT code. That relaxed the cell's atoms again at its volume, to 0.003 eV/Å, and found its force constants by perturbation theory, at 500 eV and Γ. They were interpolated to 4×4×4 wavevectors, with the long-ranged forces of the Born charges. A mode's diffusivity sums its couplings to the others by the heat flux, and we gave that sum's delta function a Gaussian's standard deviation of 1.1 meV, which is four spacings of the lower half of the modes. The modes have Bose–Einstein statistics, and the structure is frozen at every temperature. Anharmonicity, the long free paths of sound waves, any electrons' heat and a film's interfaces are left out.", "known_error": "It usually reads low, and it failed its check on films. For about 55 bulk oxide glasses at room temperature, it gave a median 0.8 of the measured value, and 0.65 to 1.1 for eight in ten. About a quarter of those were measured as diffusivities, which we multiplied by our own heat capacities. For 19 oxide and nitride films the median was 0.8 too, but that range was 0.5 to 1.6, and it predicted the changes between one laboratory's films no better than assuming none. In–Zn and In–Ga–Zn oxides read 0.45 to 0.75, and no oxide of Hf or Zr could be checked. Other temperatures are nearly unchecked, and the cold values can be much lower still, as Si₃N₄'s was at 100 K.", "at_300_k_w_per_m_k": 0.524, "along_x_y_and_z_at_300_k_w_per_m_k": [0.588, 0.521, 0.464], "by_temperature_w_per_m_k": {"100 K": 0.288, "150 K": 0.378, "200 K": 0.442, "250 K": 0.489, "300 K": 0.524, "400 K": 0.571, "500 K": 0.599, "600 K": 0.617}}, "dielectric_response": {"method": "Perturbation theory in r²SCAN+rVV10 by our DFT code, on a shifted 2×2×2 mesh, with the ions' part from the harmonic modes at Γ. One soft mode can dominate that part in a cell.", "known_error": "These weren't themselves checked against measurements. In 356 oxide cells both constants were a median 2% above those of a method in VASP, whose static constant erred by about 25% against measured oxides. That one was 1.6 to 1.8 times too high for five of nine films with much La or Zr, and only 0.4 to 0.6 of the four highest measured constants, those of Nb₂O₅, SrTa₂O₆, LaLuO₃ and a bismuth borate.", "electronic_dielectric_constant": 3.94, "static_dielectric_constant": 16.9, "mean_born_charges_e": {"O": -2.31, "Si": 4.06, "Ta": 6.15, "Te": 4.23}}, "run_times": ["r²SCAN+rVV10 relaxation, perturbation theory with a field and Allen–Feldman sums in our DFT code (98 atoms): 556 s on 16 vCPUs (AMD EPYC)."]}